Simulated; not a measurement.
{"formula": "Gd3Co2Ge4", "space_group": "C2/m", "property": "altermagnetism and spin splitting", "method": {"name": "r²SCAN", "program": "dft", "known_error": "Its classing of a given order agreed with a second analysis for all 137 antiferromagnets in our tests, so it is as sure as the calculated order and structure."}, "notes": ["The remaining notes are on the crystal's structure and ground state.", "r²SCAN puts the magnetic metals Cr, Fe and Co too low in energy beside many of their compounds, so one that has been made can seem unstable, most of all where that element is among its competing phases.", "A non-collinear magnetic order, of which none was calculated, may be lower.", "r²SCAN can give a metal moments that are too large, or that the real one lacks, and can choose the wrong order."], "caution": "The crystal's structure or ground state is in some doubt; see the notes after the results.", "structure": {"cell": {"a": 10.719, "b": 4.186, "c": 8.094, "beta": 107.59}, "sites": [["Gd", "2a", 0, 0, 0], ["Gd", "4i", 0.3759, 0, 0.3085], ["Co", "4i", 0.3104, 0, 0.6337], ["Ge", "4i", 0.1002, 0, 0.4007], ["Ge", "4i", 0.289, 0, 0.9201]], "relaxed_in": "r²SCAN", "starting_structure": "a calculated one from the Materials Project"}, "values": {"is_altermagnet": false, "largest_spin_moment_within_a_sphere_μB": 7.15}, "ground_state": {"method": "r²SCAN", "program": "dft", "energy_above_hull_meV_per_atom": 21, "magnetic_order": "antiferromagnetic"}, "notes_on_the_results": {"notes": ["In the calculated order, Co spins are opposed in half of the Co–Co pairs at 3.01 Å and in all at 4.19 Å. In the calculated order, Gd spins are opposed in all of the Gd2–Gd2 pairs at 3.42 Å and in half of the Gd1–Gd2 pairs at 3.79 Å. An element's sites are numbered as they come in the structure. The real crystal's pattern can be another.", "It isn't an altermagnet, since a translation takes one spin's atoms to the other's, which makes the two spins' bands the same at every k-point. None of the orders that were searched is one.", "The remaining notes are on the crystal's structure and ground state.", "In its magnetic order, a distortion shifts atoms by up to 0.01 Å, which is averaged out in the structure that is given."]}}